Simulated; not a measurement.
{"formula": "Hf2BiSb", "space_group": "P4mm", "property": "electric field gradients and quadrupole couplings", "method": {"name": "r²SCAN", "program": "our DFT code", "known_error": "In our tests on 74 crystals, 83 quadrupole couplings of various elements lay typically 10% from the measured ones, and within 25% four times in five, though small ones can be far off."}, "notes": ["The gradients are for atoms at rest. Vzz is the tensor's principal value of largest size. A coupling is the size of eQVzz/h, for the isotope's tabulated quadrupole moment Q (Stone, IAEA, INDC(NDS)-0833, 2021, and for Bi arXiv:2503.19488). A site's number counts its element's sites in the structure's order. The gradients are calculated with harder PAW data than usual, which can change the gradients at elements other than Bi by about a tenth.", "Spin–orbit coupling is left out, which can move the gradients at and beside Hf, Bi and Sb. In our tests it moved some heavy elements' by next to nothing, and Bi's in Bi₂Se₃ by over half."], "caution": "Some of these results are doubtful; see the notes after them.", "values": {"sites": {"Hf1": {"Vzz_1e21_V_per_m2": 14.1, "asymmetry": 0.0, "isotope": "177Hf", "quadrupole_coupling_size_MHz": 1149, "highest_NQR_line_MHz": 246}, "Hf2": {"Vzz_1e21_V_per_m2": 11.5, "asymmetry": 0.0, "isotope": "177Hf", "quadrupole_coupling_size_MHz": 938, "highest_NQR_line_MHz": 201}, "Bi": {"Vzz_1e21_V_per_m2": 22.2, "asymmetry": 0.0, "Vzz_axis": "along c (towards a neighbouring Hf)", "isotope": "209Bi", "quadrupole_coupling_size_MHz": 227, "highest_NQR_line_MHz": 37.8}, "Sb": {"Vzz_1e21_V_per_m2": 6.55, "asymmetry": 0.0, "isotope": "121Sb", "quadrupole_coupling_size_MHz": 86.0, "highest_NQR_line_MHz": 25.8}}}, "structure": {"cell": {"a": 3.826, "c": 6.892}, "sites": [["Hf", "1a", 0, 0, 0], ["Hf", "1b", 0.5, 0.5, 0.2682], ["Bi", "1a", 0, 0, 0.4514], ["Sb", "1b", 0.5, 0.5, 0.8392]], "relaxed_in": "r²SCAN", "starting_structure": "a calculated one from the Alexandria database"}, "ground_state": {"method": "r²SCAN", "program": "our DFT code", "energy_above_hull_meV_per_atom": 85, "magnetic_order": "none"}, "repeats": [{"of": "a calculation of field gradients", "report": ["Electric field gradients at Bi, by VASP in r²SCAN, for the crystal at rest. Vzz is the tensor's principal value of largest size, in 10²¹ V/m², and η its asymmetry. C_Q is the size of eQVzz/h, for ²⁰⁹Bi, which has spin 9/2 and Q = −422 mb. Every atom is held where it was in our DFT code's calculation of the field gradients.", "Bi: Vzz = +21.5 along c (towards a neighbouring Hf) and η = 0, so ²⁰⁹Bi has C_Q = 219 MHz and its highest NQR line at 36.6 MHz.", "Vzz at other sites: Hf1 +16.6, Hf2 +12.1, Sb +6.15.", "Spin–orbit coupling is left out, which can move the gradients at and beside Hf, Bi and Sb.", "In our tests in r²SCAN, gradients of over 10²¹ V/m² differed between the two codes by 2.5% in the median, and by 14% or more at one site in ten. At Bi, our DFT code's come from harder PAW data than its usual ones.", "The number of sites follows from the structure, which the repeat holds, so it isn't checked."]}], "notes_on_the_results": {"notes": ["By Löwdin's projections, Bi's p orbital along the axis of Vzz holds 1.15 electrons, and the two across it 1.18 each on average. These counts move charge from anions to cations, so they compare only between sites with like neighbours, and to about 0.03 electron. In our tests an imbalance of under 0.2 electron followed the gradient poorly.", "At Hf1, Hf2 and Sb, a coarser mesh of k-points may change the gradient by up to a quarter, or by 0.04 × 10²¹ V/m² where it is small."]}, "run_times": {"this_property": ["Our DFT code, r²SCAN single point with electric field gradients (4 atoms, 9,702 k-points, 800 eV cutoff): 87 s on 16 vCPUs (AMD EPYC).", "Our DFT code, r²SCAN single point with electric field gradients (4 atoms, 3,872 k-points, 800 eV cutoff): 97 s on 4 vCPUs (AMD EPYC).", "Our DFT code, r²SCAN single point (4 atoms, 2,016 k-points): 44 s on 4 vCPUs (AMD EPYC).", "Together these used 33 vCPU-minutes."]}}